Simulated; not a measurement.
{"formula": "AgRuCl6", "space_group": "R-3", "property": "Bader charges", "method": {"name": "r²SCAN, with Bader's analysis of the density", "program": "our DFT code", "known_error": "In our tests on over 100 crystals, our DFT code's and VASP's mean charges of an element differed by 0.01 e in the median, and by about 0.3 e at most, in perchlorates, where our DFT code's match a calculation with all the electrons."}, "notes": ["A Bader charge is not an oxidation state: in a salt it's usually smaller, and in an alloy it also counts how the atoms share the space.", "Our own script averages the atoms' charges, and gives any maximum of the density on a bond between two like atoms of a non-metal or metalloid to those atoms.", "The remaining notes are on the crystal's structure and ground state.", "r²SCAN can choose the wrong magnetic order, or give one to a crystal that really has none."], "caution": "The crystal's structure or ground state is in some doubt; see the notes after the results.", "values": {"mean_charges_e": {"Ag": 0.75, "Ru": 1.53, "Cl": -0.38}, "mean_basin_volumes_Å3": {"Ag": 18.2, "Ru": 12.1, "Cl": 26.0}}, "structure": {"cell": {"a": 6.161, "c": 17.027}, "sites": [["Ag", "3a", 0, 0, 0], ["Ru", "3b", 0, 0, 0.5], ["Cl", "18f", 0.0156, 0.3154, 0.422]], "relaxed_in": "r²SCAN", "starting_structure": "a calculated one from the Open Quantum Materials Database"}, "ground_state": {"method": "r²SCAN", "program": "our DFT code", "energy_above_hull_meV_per_atom": 0, "magnetic_order": "antiferromagnetic"}, "notes_on_the_results": {"notes": ["The remaining notes are on the crystal's structure and ground state.", "Without a U, the gap in r²SCAN of a compound with moments on an open d shell can be several times too narrow.", "The ground state leaves out spin–orbit coupling, which is strong on Ru, and can change or remove the moments, and with them the order and any gap."]}, "run_times": {"this_property": ["Our DFT code, r²SCAN single point with Bader charges (16 atoms, 108 k-points, spin-polarised): 50 s on 16 vCPUs (Intel Xeon)."]}}